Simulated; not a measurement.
{"formula": "Nb2RhPd", "space_group": "P4/mmm", "property": "electric field gradients and quadrupole couplings", "method": {"name": "r²SCAN", "program": "our DFT code", "known_error": "In our tests on 74 crystals, 83 quadrupole couplings of various elements lay typically 10% from the measured ones, and within 25% four times in five, though small ones can be far off."}, "notes": ["The gradients are for atoms at rest. Vzz is the tensor's principal value of largest size. A coupling is the size of eQVzz/h, for the isotope's tabulated quadrupole moment Q (Stone, IAEA, INDC(NDS)-0833, 2021).", "The gradient at Pd is what is left of large parts that cancel. In our repeats of gradients over 0.3 × 10²¹ V/m² that passed our other checks, our DFT code's and VASP's sizes differed by over a quarter at 3 of 36 sites of Pd and 12 of 55 of Pt."], "caution": "Some of these results are doubtful; see the notes after them.", "structure": {"cell": {"a": 2.818, "c": 7.995}, "sites": [["Nb", "2g", 0, 0, 0.2415], ["Rh", "1c", 0.5, 0.5, 0], ["Pd", "1d", 0.5, 0.5, 0.5]], "relaxed_in": "r²SCAN", "starting_structure": "a calculated one from the Alexandria database"}, "values": {"sites": {"Nb": {"Vzz_1e21_V_per_m2": -1.27, "asymmetry": 0.0, "Vzz_axis": "along c", "isotope": "93Nb", "quadrupole_coupling_size_MHz": 9.82, "highest_NQR_line_MHz": 1.64}, "Rh": {"Vzz_1e21_V_per_m2": 2.96, "asymmetry": 0.0}, "Pd": {"Vzz_1e21_V_per_m2": -1.49, "asymmetry": 0.0, "isotope": "105Pd", "quadrupole_coupling_size_MHz": 23.7, "highest_NQR_line_MHz": 7.11}}}, "ground_state": {"method": "r²SCAN", "program": "our DFT code", "energy_above_hull_meV_per_atom": 29, "magnetic_order": "none"}, "notes_on_the_results": {"notes": ["By Löwdin's projections, Nb's d orbitals hold 4.27 electrons, and dxy + dx²−y² − (dxz + dyz)/2 − dz² is +0.22, with z along the axis of Vzz. These counts move charge from anions to cations, so they compare only between sites with like neighbours, and to about 0.03 electron. A positive imbalance makes Vzz more positive, but uneven p orbitals, which aren't counted, often outweigh it.", "At Rh and Pd, a coarser mesh of k-points may change the gradient by up to a quarter, or by 0.04 × 10²¹ V/m² where it is small."]}, "run_times": {"this_property": ["Our DFT code, r²SCAN single point with electric field gradients (4 atoms, 15,680 k-points): 16 s on 16 vCPUs (AMD EPYC).", "Our DFT code, r²SCAN single point with electric field gradients (4 atoms, 6,174 k-points): 17 s on 4 vCPUs (AMD EPYC).", "Our DFT code, r²SCAN single point (4 atoms, 3,380 k-points): 24 s on 4 vCPUs (AMD EPYC).", "Together these used 7.0 vCPU-minutes."]}}